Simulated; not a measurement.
{"formula": "BaMoO4", "space_group": "I4_1/a", "property": "the electronic and static permittivities, Born charges and optical vibrations at Γ", "method": {"name": "the dielectric response, starting from the crystal as relaxed in revPBE", "program": "our DFT code", "run_in": "revPBE", "as_run": ["Our DFT code calculated the response to a field and the vibrations at Γ by perturbation theory in revPBE, for the relaxed crystal."], "by_quantity": ["birefringence: revPBE, of the electrons alone, at long wavelengths; in size", "refractive index: revPBE, of the electrons alone, at long wavelengths"], "in_general": "Perturbation theory gives the electronic permittivity and, except in most magnets, the Born charges. Where it can't take the ground state's functional, another stands in. Harmonic vibrations give the ions' part. Against measurements, r²SCAN's electronic permittivity was typically 5% off (HSE06's 2%), at worst 31% high or 66% low, and the top frequency 3%. Across 120 crystals, r²SCAN's static permittivity was typically 4% off below 20, and 21% above. Our DFT code gives the electrons' response and force constants. A repeat uses VASP. Our own scripts take slopes where runs give only forces or Berry phases, impose symmetry and sum rules, find the modes, and apply Gonze and Lee's formulas."}, "notes": ["Our DFT code calculated the response to a field and the vibrations at Γ by perturbation theory in revPBE, for the relaxed crystal."], "structure": {"origin_choice": 2, "cell": {"a": 5.721, "c": 13.161}, "sites": [["Ba", "4a", 0, 0.25, 0.125], ["Mo", "4b", 0, 0.25, 0.625], ["O", "16f", 0.1134, 0.0163, 0.7004]], "relaxed_in": "revPBE", "starting_structure": "a measured one from the Crystallography Open Database"}, "values": {"electronic_permittivity": 3.36, "static_permittivity": 12.1, "refractive_index": 1.833, "birefringence": 0.014, "lowest_optical_vibration_at_Γ_in_cm⁻¹": 72, "highest_vibration_at_Γ_without_the_longitudinal_shift_in_cm⁻¹": 867, "highest_vibration_at_Γ_with_the_longitudinal_shift_in_cm⁻¹": 870}, "notes_on_the_results": {"notes": ["Electronic permittivity ε∞, with the ions held: 3.38 in the plane of a and b and 3.33 along c, with a mean of 3.36. Well below the gap and above the vibrations, the mean gives a refractive index of 1.833, and the birefringence is 0.014, with the lower index for a field along c.", "Born charges in e, as means over directions: Ba +3.08, Mo +3.75, O −1.71 (principal values −3.25, −1.07 and −0.80).", "Static permittivity, with the ions free and the cell held: 12.8 in the plane of a and b and 10.6 along c, with a mean of 12.1. Of the 8.71 that the ions add to the mean, 5.03 comes from the vibration at 90 cm⁻¹ (kinetic energy 47% Ba, 33% O and 20% Mo) and 2.00 from that at 94 cm⁻¹ (54% Ba, 30% Mo and 16% O). The polar vibrations' mean frequency, weighted by what each adds and taken over inverse squares, is 99 cm⁻¹.", "Optical vibrations at Γ, without the longitudinal shift, run from 72 to 867 cm⁻¹, and number 33. The lowest one's kinetic energy is 89% Ba, and the highest one's 100% O. With the field that a long polar wave brings, the highest frequency in any direction is 870 cm⁻¹, and that vibration's kinetic energy is 79% O and 21% Mo."]}, "run_times": {"this_calculation": ["Our DFT code, revPBE DFPT Γ-point phonons, permittivity and Born charges with their ground state (12 atoms, 4×4×4 k-mesh): 2.7 min on 16 vCPUs (Intel Xeon)."]}}